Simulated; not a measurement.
{"formula": "TiMo5", "space_group": "Cmmm", "property": "electric field gradients and quadrupole couplings", "method": {"name": "r²SCAN", "program": "dft", "known_error": "In our tests on 74 crystals, 83 quadrupole couplings of various elements lay typically 10% from the measured ones, and within 25% four times in five, though small ones can be far off."}, "notes": ["The gradients are for atoms at rest. Vzz is the tensor's principal value of largest size. A coupling is the size of eQVzz/h, for the isotope's tabulated quadrupole moment Q (Stone, IAEA, INDC(NDS)-0833, 2021). A site's number counts its element's sites in the structure's order."], "caution": "Some of these results are doubtful; see the notes after them.", "values": {"sites": {"Ti": {"Vzz_1e21_V_per_m2": 0.36, "asymmetry": 0.19, "Vzz_axis": "along b", "isotope": "49Ti", "quadrupole_coupling_size_MHz": 2.13, "highest_NQR_line_MHz": 0.455}, "Mo1": {"Vzz_1e21_V_per_m2": 2.68, "asymmetry": 0.11, "isotope": "95Mo", "quadrupole_coupling_size_MHz": 1.43, "highest_NQR_line_MHz": 0.427}, "Mo2": {"Vzz_1e21_V_per_m2": 0.43, "asymmetry": 0.59, "isotope": "95Mo", "quadrupole_coupling_size_MHz": 0.23, "highest_NQR_line_MHz": 0.065}, "Mo3": {"Vzz_1e21_V_per_m2": -1.2, "asymmetry": 0.18, "isotope": "95Mo", "quadrupole_coupling_size_MHz": 0.64, "highest_NQR_line_MHz": 0.191}}}, "structure": {"cell": {"a": 4.458, "b": 13.348, "c": 3.146}, "sites": [["Ti", "2a", 0, 0, 0], ["Mo", "2c", 0.5, 0, 0.5], ["Mo", "4i", 0, 0.3344, 0], ["Mo", "4j", 0, 0.1689, 0.5]], "relaxed_in": "r²SCAN", "starting_structure": "a calculated one from the Alexandria database"}, "ground_state": {"method": "r²SCAN", "program": "dft", "energy_above_hull_meV_per_atom": 28, "magnetic_order": "none"}, "notes_on_the_results": {"notes": ["At Ti, a coarser mesh of k-points changes the gradient by 14%.", "At Mo1, Mo2 and Mo3, a coarser mesh of k-points may change the gradient by up to a quarter, or by 0.04 × 10²¹ V/m² where it is small.", "The remaining notes are on the crystal's structure and ground state.", "Another structure of this formula, one from OQMD in space group C2/m, lies 25 meV per atom below the crystal."]}, "run_times": {"this_property": ["r²SCAN single point with electric field gradients (6 atoms, 3,888 k-points): 11 s on 16 vCPUs (AMD EPYC).", "r²SCAN single point with electric field gradients (6 atoms, 1,950 k-points): 40 s on 4 vCPUs (Intel Xeon).", "Together these used 5.6 vCPU-minutes."]}}